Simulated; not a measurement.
{"formula": "Ba2Co(SeO3)2Cl2", "space_group": "Pnnm", "property": "infrared spectrum", "method": {"name": "r²SCAN+U (U = 2.3 eV on Co), from the harmonic vibrations at Γ and the Born charges, with those charges from Berry phases, and with the electronic permittivity in HSE06", "program": "dft", "known_error": "In our tests of r²SCAN on 200 measured infrared and Raman lines of 41 crystals, half of the frequencies were within 1.6% and nine in ten within 7%, soft ones worst, but no intensity was compared with a measurement; none of those tests was on a magnet."}, "notes": ["In our tests HSE06's electronic permittivity was 5% below the measured one in MnO, and 7 to 25% below PBEsol+U's in four oxides.", "By symmetry, the optical modes are 11Ag + 11B1g + 7B2g + 7B3g, seen in Raman spectra alone; 7B1u + 12B2u + 12B3u, seen in infrared spectra alone; and 8Au, seen in neither.", "Only a few kinds of bond are examined in naming a mode's motion, so it may also stretch others.", "The magnetic order has less symmetry than the atoms, and the modes are averaged over its domains, so any splitting that it causes is left out.", "The lines are at their harmonic, transverse frequencies. Stability away from Γ wasn't calculated. Intensities are areas, averaged over directions and for a mole of the formula as it's written. A relative one has the largest as 100, and is null where symmetry forbids the line. Brackets give the direction of the field that is absorbed. Only the main shares of the kinetic energy are given.", "The remaining notes are on the crystal's structure and ground state.", "In our tests on oxides, the gap in r²SCAN with a U missed measured ones by 0.5 eV on average, and was about as often too wide as too narrow.", "r²SCAN+U can choose the wrong magnetic order, or give one to a crystal that really has none."], "values": {"infrared_active_lines": 31, "strongest_line_cm-1": 670, "its_intensity_km_per_mol": 1353, "total_intensity_km_per_mol": 5276, "highest_polar_longitudinal_frequency_cm-1": 844, "lines": [{"frequency_cm-1": 47, "symmetry": "B2g", "relative_intensity": null, "raman_active": true, "kinetic_energy": "Ba 79%"}, {"frequency_cm-1": 52, "symmetry": "Ag", "relative_intensity": null, "raman_active": true, "kinetic_energy": "Ba 76%"}, {"frequency_cm-1": 60, "symmetry": "Au", "relative_intensity": null, "raman_active": false, "kinetic_energy": "Se 36%, O 25%, Cl 18%", "motion": "shifts SeO₃ groups"}, {"frequency_cm-1": 64, "symmetry": "B2u (∥ b)", "relative_intensity": 0, "raman_active": false, "kinetic_energy": "Se 41%, Co 16%, O 16%"}, {"frequency_cm-1": 67, "symmetry": "B3g", "relative_intensity": null, "raman_active": true, "kinetic_energy": "Ba 64%, Cl 16%, O 16%"}, {"frequency_cm-1": 68, "symmetry": "B3u (∥ a)", "relative_intensity": 0, "raman_active": false, "kinetic_energy": "Ba 64%"}, {"frequency_cm-1": 73, "symmetry": "B1g", "relative_intensity": null, "raman_active": true, "kinetic_energy": "Ba 50%, Se 27%"}, {"frequency_cm-1": 79, "symmetry": "Ag", "relative_intensity": null, "raman_active": true, "kinetic_energy": "Ba 82%"}, {"frequency_cm-1": 80, "symmetry": "Au", "relative_intensity": null, "raman_active": false, "kinetic_energy": "Ba 84%"}, {"frequency_cm-1": 84, "symmetry": "B1u (∥ c)", "relative_intensity": 10, "raman_active": false, "kinetic_energy": "Ba 54%, Se 18%, O 16%"}, {"frequency_cm-1": 93, "symmetry": "B2g", "relative_intensity": null, "raman_active": true, "kinetic_energy": "O 52%, Cl 46%"}, {"frequency_cm-1": 96, "symmetry": "B3u (∥ a)", "relative_intensity": 4, "raman_active": false, "kinetic_energy": "Cl 32%, Ba 28%, Se 20%"}, {"frequency_cm-1": 96, "symmetry": "B1g", "relative_intensity": null, "raman_active": true, "kinetic_energy": "Ba 60%, Se 26%"}, {"frequency_cm-1": 102, "symmetry": "B3u (∥ a)", "relative_intensity": 3, "raman_active": false, "kinetic_energy": "Ba 41%, Co 24%"}, {"frequency_cm-1": 103, "symmetry": "B3g", "relative_intensity": null, "raman_active": true, "kinetic_energy": "Se 38%, O 32%, Cl 24%", "motion": "shifts SeO₃ groups"}, {"frequency_cm-1": 108, "symmetry": "Ag", "relative_intensity": null, "raman_active": true, "kinetic_energy": "Se 36%, O 27%, Cl 24%"}, {"frequency_cm-1": 109, "symmetry": "B2u (∥ b)", "relative_intensity": 0, "raman_active": false, "kinetic_energy": "Ba 78%"}, {"frequency_cm-1": 113, "symmetry": "B2g", "relative_intensity": null, "raman_active": true, "kinetic_energy": "Se 54%, O 29%, Ba 17%", "motion": "shifts SeO₃ groups"}, {"frequency_cm-1": 117, "symmetry": "B2u (∥ b)", "relative_intensity": 13, "raman_active": false, "kinetic_energy": "Cl 59%, Ba 25%"}, {"frequency_cm-1": 120, "symmetry": "B3g", "relative_intensity": null, "raman_active": true, "kinetic_energy": "O 35%, Ba 28%, Se 25%"}, {"frequency_cm-1": 122, "symmetry": "B3u (∥ a)", "relative_intensity": 3, "raman_active": false, "kinetic_energy": "Se 26%, Ba 21%, Co 20%"}, {"frequency_cm-1": 126, "symmetry": "Ag", "relative_intensity": null, "raman_active": true, "kinetic_energy": "Se 47%, Ba 26%, O 19%", "motion": "shifts SeO₃ groups"}, {"frequency_cm-1": 132, "symmetry": "B1u (∥ c)", "relative_intensity": 2, "raman_active": false, "kinetic_energy": "O 42%, Cl 42%"}, {"frequency_cm-1": 135, "symmetry": "B1g", "relative_intensity": null, "raman_active": true, "kinetic_energy": "Ba 43%, Se 35%, O 16%"}, {"frequency_cm-1": 139, "symmetry": "B1g", "relative_intensity": null, "raman_active": true, "kinetic_energy": "Cl 67%, Se 22%"}, {"frequency_cm-1": 140, "symmetry": "Au", "relative_intensity": null, "raman_active": false, "kinetic_energy": "Cl 47%, O 32%"}, {"frequency_cm-1": 141, "symmetry": "B2u (∥ b)", "relative_intensity": 3, "raman_active": false, "kinetic_energy": "Cl 37%, Se 30%, Ba 21%"}, {"frequency_cm-1": 149, "symmetry": "B2u (∥ b)", "relative_intensity": 1, "raman_active": false, "kinetic_energy": "Co 43%, O 37%"}, {"frequency_cm-1": 152, "symmetry": "Ag", "relative_intensity": null, "raman_active": true, "kinetic_energy": "Cl 87%"}, {"frequency_cm-1": 160, "symmetry": "B1g", "relative_intensity": null, "raman_active": true, "kinetic_energy": "Ba 33%, O 29%, Cl 22%"}, {"frequency_cm-1": 166, "symmetry": "B2g", "relative_intensity": null, "raman_active": true, "kinetic_energy": "Cl 50%, O 44%"}, {"frequency_cm-1": 167, "symmetry": "B3u (∥ a)", "relative_intensity": 8, "raman_active": false, "kinetic_energy": "Co 38%, Se 23%, O 20%"}, {"frequency_cm-1": 168, "symmetry": "B3g", "relative_intensity": null, "raman_active": true, "kinetic_energy": "O 50%, Cl 48%"}, {"frequency_cm-1": 170, "symmetry": "B1u (∥ c)", "relative_intensity": 6, "raman_active": false, "kinetic_energy": "O 49%, Cl 40%"}, {"frequency_cm-1": 171, "symmetry": "B1g", "relative_intensity": null, "raman_active": true, "kinetic_energy": "Cl 78%"}, {"frequency_cm-1": 172, "symmetry": "Ag", "relative_intensity": null, "raman_active": true, "kinetic_energy": "Cl 63%, Se 28%"}, {"frequency_cm-1": 173, "symmetry": "Au", "relative_intensity": null, "raman_active": false, "kinetic_energy": "O 60%, Cl 33%", "motion": "turns SeO₃ groups"}, {"frequency_cm-1": 177, "symmetry": "B2u (∥ b)", "relative_intensity": 0, "raman_active": false, "kinetic_energy": "Cl 67%, Se 18%"}, {"frequency_cm-1": 178, "symmetry": "B3u (∥ a)", "relative_intensity": 12, "raman_active": false, "kinetic_energy": "Cl 76%"}, {"frequency_cm-1": 181, "symmetry": "B3u (∥ a)", "relative_intensity": 3, "raman_active": false, "kinetic_energy": "Co 54%, O 19%, Cl 17%"}, {"frequency_cm-1": 185, "symmetry": "B2u (∥ b)", "relative_intensity": 0, "raman_active": false, "kinetic_energy": "Co 59%, Se 18%"}, {"frequency_cm-1": 216, "symmetry": "B1u (∥ c)", "relative_intensity": 11, "raman_active": false, "kinetic_energy": "Co 62%, O 22%, Se 15%"}, {"frequency_cm-1": 217, "symmetry": "Au", "relative_intensity": null, "raman_active": false, "kinetic_energy": "Co 57%, O 25%, Se 16%"}, {"frequency_cm-1": 222, "symmetry": "B3g", "relative_intensity": null, "raman_active": true, "kinetic_energy": "O 94%", "motion": "turns SeO₃ groups"}, {"frequency_cm-1": 230, "symmetry": "B2g", "relative_intensity": null, "raman_active": true, "kinetic_energy": "O 93%", "motion": "turns SeO₃ groups"}, {"frequency_cm-1": 252, "symmetry": "Ag", "relative_intensity": null, "raman_active": true, "kinetic_energy": "O 77%", "motion": "turns SeO₃ groups"}, {"frequency_cm-1": 252, "symmetry": "B2u (∥ b)", "relative_intensity": 6, "raman_active": false, "kinetic_energy": "O 47%, Co 44%"}, {"frequency_cm-1": 255, "symmetry": "B1g", "relative_intensity": null, "raman_active": true, "kinetic_energy": "O 70%, Cl 15%", "motion": "turns SeO₃ groups"}, {"frequency_cm-1": 258, "symmetry": "Au", "relative_intensity": null, "raman_active": false, "kinetic_energy": "O 84%", "motion": "turns SeO₃ groups"}, {"frequency_cm-1": 260, "symmetry": "B3u (∥ a)", "relative_intensity": 9, "raman_active": false, "kinetic_energy": "O 46%, Co 39%"}, {"frequency_cm-1": 262, "symmetry": "B1u (∥ c)", "relative_intensity": 28, "raman_active": false, "kinetic_energy": "O 85%", "motion": "turns SeO₃ groups"}, {"frequency_cm-1": 375, "symmetry": "B3u (∥ a)", "relative_intensity": 9, "raman_active": false, "kinetic_energy": "O 90%", "motion": "bends SeO₃ groups"}, {"frequency_cm-1": 384, "symmetry": "Ag", "relative_intensity": null, "raman_active": true, "kinetic_energy": "O 91%", "motion": "bends SeO₃ groups"}, {"frequency_cm-1": 386, "symmetry": "B2g", "relative_intensity": null, "raman_active": true, "kinetic_energy": "O 91%", "motion": "bends SeO₃ groups"}, {"frequency_cm-1": 387, "symmetry": "B3g", "relative_intensity": null, "raman_active": true, "kinetic_energy": "O 91%", "motion": "bends SeO₃ groups"}, {"frequency_cm-1": 393, "symmetry": "B2u (∥ b)", "relative_intensity": 4, "raman_active": false, "kinetic_energy": "O 91%", "motion": "bends SeO₃ groups"}, {"frequency_cm-1": 401, "symmetry": "B1g", "relative_intensity": null, "raman_active": true, "kinetic_energy": "O 91%", "motion": "bends SeO₃ groups"}, {"frequency_cm-1": 416, "symmetry": "Au", "relative_intensity": null, "raman_active": false, "kinetic_energy": "O 89%", "motion": "bends SeO₃ groups"}, {"frequency_cm-1": 416, "symmetry": "B1u (∥ c)", "relative_intensity": 0, "raman_active": false, "kinetic_energy": "O 89%", "motion": "bends SeO₃ groups"}, {"frequency_cm-1": 497, "symmetry": "B2u (∥ b)", "relative_intensity": 34, "raman_active": false, "kinetic_energy": "O 76%, Se 18%", "motion": "bends SeO₃ groups"}, {"frequency_cm-1": 503, "symmetry": "Ag", "relative_intensity": null, "raman_active": true, "kinetic_energy": "O 83%, Se 16%", "motion": "bends SeO₃ groups"}, {"frequency_cm-1": 509, "symmetry": "B1g", "relative_intensity": null, "raman_active": true, "kinetic_energy": "O 84%, Se 16%", "motion": "bends SeO₃ groups"}, {"frequency_cm-1": 525, "symmetry": "B3u (∥ a)", "relative_intensity": 4, "raman_active": false, "kinetic_energy": "O 78%", "motion": "bends SeO₃ groups"}, {"frequency_cm-1": 653, "symmetry": "B3g", "relative_intensity": null, "raman_active": true, "kinetic_energy": "O 82%, Se 18%", "motion": "stretches Se–O antisymmetrically"}, {"frequency_cm-1": 656, "symmetry": "B2g", "relative_intensity": null, "raman_active": true, "kinetic_energy": "O 82%, Se 18%", "motion": "stretches Se–O antisymmetrically"}, {"frequency_cm-1": 667, "symmetry": "Au", "relative_intensity": null, "raman_active": false, "kinetic_energy": "O 82%, Se 18%", "motion": "stretches Se–O antisymmetrically"}, {"frequency_cm-1": 670, "symmetry": "B1u (∥ c)", "relative_intensity": 100, "raman_active": false, "kinetic_energy": "O 82%, Se 18%", "motion": "stretches Se–O antisymmetrically"}, {"frequency_cm-1": 728, "symmetry": "B3u (∥ a)", "relative_intensity": 77, "raman_active": false, "kinetic_energy": "O 85%, Se 15%", "motion": "stretches Se–O"}, {"frequency_cm-1": 738, "symmetry": "B2u (∥ b)", "relative_intensity": 3, "raman_active": false, "kinetic_energy": "O 85%", "motion": "stretches Se–O"}, {"frequency_cm-1": 742, "symmetry": "Ag", "relative_intensity": null, "raman_active": true, "kinetic_energy": "O 84%, Se 16%", "motion": "stretches Se–O antisymmetrically"}, {"frequency_cm-1": 754, "symmetry": "B1g", "relative_intensity": null, "raman_active": true, "kinetic_energy": "O 86%", "motion": "stretches Se–O"}, {"frequency_cm-1": 822, "symmetry": "B2u (∥ b)", "relative_intensity": 23, "raman_active": false, "kinetic_energy": "O 87%", "motion": "stretches Se–O"}, {"frequency_cm-1": 824, "symmetry": "Ag", "relative_intensity": null, "raman_active": true, "kinetic_energy": "O 88%", "motion": "stretches Se–O"}, {"frequency_cm-1": 828, "symmetry": "B1g", "relative_intensity": null, "raman_active": true, "kinetic_energy": "O 87%", "motion": "stretches Se–O"}, {"frequency_cm-1": 832, "symmetry": "B3u (∥ a)", "relative_intensity": 12, "raman_active": false, "kinetic_energy": "O 87%", "motion": "stretches Se–O"}]}, "structure": {"cell": {"a": 6.781, "b": 12.687, "c": 5.398}, "sites": [["Ba", "4g", 0.2981, 0.269, 0], ["Co", "2a", 0, 0, 0], ["Se", "4g", 0.2459, 0.5728, 0], ["Cl", "4g", 0.3218, 0.897, 0], ["O", "4g", 0.0881, 0.6745, 0], ["O", "8h", 0.1005, 0.1086, 0.2599]], "relaxed_in": "r²SCAN+U (U = 2.3 eV on Co)", "starting_structure": "a measured one from the Crystallography Open Database"}, "ground_state": {"method": "r²SCAN+U", "program": "dft", "energy_above_hull_meV_per_atom": 0, "magnetic_order": "antiferromagnetic"}, "notes_on_the_results": {"notes": ["The Born charges, as means over directions and each element's atoms, are 2.79 for Ba, 2.39 for Co, 2.51 for Se, −1.29 for Cl and −1.74 for O. A line's dipole needn't follow from the mean Born charges, since their principal values run from 1.59 to 3.02 for Se, from −1.64 to −0.92 for Cl and from −2.75 to −1.06 for O."]}, "run_times": {"this_property": ["r²SCAN+U finite-difference Γ-point phonons with their ground state (52 atoms, 12 k-points, spin-polarised): 45 min on 16 vCPUs (Intel Xeon).", "r²SCAN+U single point with Berry-phase polarisation, 40 runs (52 atoms, 24 k-points, spin-polarised): 38 s to 3.0 min each on 16 vCPUs, summing to 66 min.", "HSE06 single point (52 atoms, 4 k-points, spin-polarised): 35 min on 16 vCPUs (AMD EPYC).", "HSE06 DFPT permittivity and Born charges with their ground state (52 atoms, 4 k-points, further k-points of its own for the field's response, spin-polarised): 8.0 min on 32 vCPUs (AMD EPYC).", "Together these used 43 vCPU-hours."]}}